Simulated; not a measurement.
{"formula": "Ba2MgCu3As4", "space_group": "P-4m2", "property": "orbital make-up of the electronic states", "method": {"name": "r²SCAN, with Löwdin's projections of the states", "program": "our DFT code", "known_error": "In our tests on 61 crystals, our DFT code and VASP agreed within 0.05 eV on a centre and 1 point on a share nine times in ten, but another choice of orbitals often changes a share by 10 to 60% of itself, and typically moves a centre by 0.1 eV, or by 0.3 for an early metal's d and 0.7 for a metal's p."}, "notes": ["Our DFT code projects the states on free atoms' orbitals, made orthogonal by Löwdin's method, and our own script averages over energy, so counts and shares are approximate.", "A shell's centre is the mean energy of the middle 80% of its filled states, over all its element's atoms, and its marks are the means around their 10% and 90% points. Its count includes its share of the bonds, so a formally empty shell has one too.", "Energies are from the Fermi level, and states are counted down to −12 eV, or −17 for Ba 5p, As 4s and As 4p. A shell may have gaps between its marks, so its centre is a mean and needn't be a level. Weight in a distant band can pull a mark far out, and the centre too.", "Densities of states are of both spins, and are converged to about 5%, except beside narrow peaks and in dips. Those at the Fermi level are averaged over about 0.1 eV, so beside a steep edge they take in its tail.", "The rest of the states lies in shells that aren't named, such as most elements' outer s, or in no orbital, as between the atoms. Most metals' empty p shells aren't projected on, so their neighbours' counts and shares take in part of that weight.", "The empty d shell of Ba is projected on for the shares, and not for the counts.", "The d shell of Ba is wide enough to take in part of the neighbours' states, so its weight at the Fermi level can be too high.", "These states are calculated without spin–orbit coupling, which would split Ba 5p."], "values": {"filled_shells": {"Ba 5p": {"electrons_per_atom": 6.0, "centre_eV": -13.46, "lower_mark_eV": -13.8, "upper_mark_eV": -11.9}, "Cu 3d": {"electrons_per_atom": 9.8, "centre_eV": -2.83, "lower_mark_eV": -3.9, "upper_mark_eV": -1.6}, "As 4s": {"electrons_per_atom": 1.8, "centre_eV": -10.82, "lower_mark_eV": -12.6, "upper_mark_eV": -6.7}, "As 4p": {"electrons_per_atom": 4.4, "centre_eV": -2.9, "lower_mark_eV": -5.4, "upper_mark_eV": -0.8}}, "states_at_the_fermi_level_per_eV_per_atom": 0.15, "mean_states_per_eV_per_atom_in_ranges_from_the_fermi_level": {"−1.5 to 0 eV": 0.47, "−0.3 to 0 eV": 0.25, "0 to 0.3 eV": 0.12, "0 to 1.5 eV": 0.13}, "shares_at_the_fermi_level_percent": {"As 4p": 60, "Cu 3d": 22, "Ba 5d": 8, "As 4s": 5, "the rest": 5}, "states_at_the_fermi_level_per_eV_per_atom_of_its_element": {"Ba 5d": 0.061, "Cu 3d": 0.11, "As 4s": 0.019, "As 4p": 0.23}}, "structure": {"cell": {"a": 4.47, "c": 10.49}, "sites": [["Ba", "2g", 0, 0.5, 0.2591], ["Mg", "1a", 0, 0, 0], ["Cu", "1b", 0.5, 0.5, 0], ["Cu", "2g", 0, 0.5, 0.6106], ["As", "1c", 0.5, 0.5, 0.5], ["As", "1d", 0, 0, 0.5], ["As", "2g", 0, 0.5, 0.8608]], "relaxed_in": "r²SCAN", "starting_structure": "a calculated one from the Alexandria database"}, "ground_state": {"method": "r²SCAN", "program": "our DFT code", "energy_above_hull_meV_per_atom": 30, "magnetic_order": "none"}, "notes_on_the_results": {"notes": ["Within 1.5 eV of the Fermi level the density of states, per eV and atom and averaged over about 0.1 eV, is highest (0.83) at the lower end of that range. Within 1.5 eV of the Fermi level it is lowest (0.11) at +0.55 eV."]}, "run_times": {"this_property": ["Our DFT code, r²SCAN single point with density of states, 2 runs (10 atoms, 256 k-points, 1,575-point k-mesh for the density of states): 24 to 47 s each on 16 vCPUs (AMD EPYC).", "Of these, the runs added for the analysis of the shells (methods run: r²SCAN) used 13 vCPU-minutes.", "Of these, the runs added for the analysis of the Fermi level (methods run: r²SCAN) used 6.4 vCPU-minutes.", "A calculation may also rest on runs that weren't added for it."]}}